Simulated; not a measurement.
{"formula": "Ti5Ga2Sb", "space_group": "I4/mcm", "property": "Bader charges", "method": {"name": "r²SCAN, with Bader's analysis of the density", "program": "our DFT code", "known_error": "In our tests on over 100 crystals, our DFT code's and VASP's mean charges of an element differed by 0.01 e in the median, and by about 0.3 e at most, in perchlorates, where our DFT code's match a calculation with all the electrons."}, "notes": ["Sites are numbered by element in the order of the structure's list, and are given only where an element's atoms differ by 0.05 e or more.", "A range is over the atoms of one site, which the magnetic order or its distortion makes unlike.", "A Bader charge is not an oxidation state: in a salt it's usually smaller, and in an alloy it also counts how the atoms share the space.", "Our own script averages the atoms' charges, and gives any maximum of the density on a bond between two like atoms of a non-metal or metalloid to those atoms.", "Electrons between the atoms, as in an electride, count as an atom's unless the density has a maximum there.", "The values leave out spin–orbit coupling.", "The remaining notes are on the crystal's structure and ground state.", "r²SCAN can give a metal moments that are too large, or that the real one lacks, and can choose the wrong order."], "caution": "The crystal's structure or ground state is in some doubt; see the notes after the results.", "values": {"mean_charges_e": {"Ti": 0.98, "Ga": -1.52, "Sb": -1.86}, "charges_of_unlike_sites_e": {"Ti1": 1.07, "Ti2": {"from": 0.93, "to": 0.99}}, "mean_basin_volumes_Å3": {"Ti": 13.1, "Ga": 21.4, "Sb": 29.4}}, "structure": {"cell": {"a": 6.83, "c": 11.797}, "sites": [["Ti", "4c", 0, 0, 0], ["Ti", "16l", 0.16, 0.66, 0.1501], ["Ga", "8h", 0.3636, 0.8636, 0], ["Sb", "4a", 0, 0, 0.25]], "relaxed_in": "r²SCAN", "starting_structure": "a calculated one from the Alexandria database"}, "ground_state": {"method": "r²SCAN", "program": "our DFT code", "energy_above_hull_meV_per_atom": 51, "magnetic_order": "ferromagnetic", "kind_of_order_is_decided_in_this_method": false}, "notes_on_the_results": {"notes": ["The remaining notes are on the crystal's structure and ground state.", "The magnetic order is undecided, since the lowest states are too close to rank with confidence.", "In its magnetic order, a distortion strains the crystal by up to 0.2% and shifts atoms by up to 0.04 Å, which is averaged out in the structure that is given."]}, "run_times": {"this_property": ["Our DFT code, r²SCAN single point with Bader charges (16 atoms, 300 k-points, spin-polarised): 96 s on 16 vCPUs (Intel Xeon)."]}}